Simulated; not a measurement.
{"formula": "TiGeO4", "space_group": "Cmmm", "property": "point defect", "of": {"defect": "O vacancy", "site": ["O", "4h", 0.2002, 0, 0.5]}, "method": {"name": "r²SCAN supercell at one k-point, searched from several starting structures in PBEsol, corrected for its size, and set against HSE06's band edges", "program": "VASP 6.6.1, with our DFT code for the band edges and the permittivity, and pydefect 0.10.1 for the correction", "known_error": "Seven anion vacancies' levels were 0.6 eV from measured ones on average; formation energies were 0.5 eV off for Schottky and Frenkel pairs, nearly all in halides, and a like calculation of neutral oxygen vacancies was 0.8 eV off."}, "notes": ["The remaining notes are on the crystal's structure and ground state.", "The gap in r²SCAN is typically 20 to 30% too narrow, by our tests."], "caution": "Some of these results are doubtful; see the notes after them.", "values": {"host_band_gap_eV": 2.9, "stable_charges": [2, 1, 0], "further_charges_may_be_stable": true, "transition_levels": [{"charges": "+2/+1", "above_valence_band_eV": 2.7, "below_conduction_band_eV": 0.2, "kind": "electron localised at the defect"}, {"charges": "+1/0", "above_valence_band_eV": 2.79, "below_conduction_band_eV": 0.1}], "formation_energy_with_fermi_level_at_valence_band_top_eV": {"+2": -3.17, "+1": -0.47, "0": 2.32}, "formation_energy_with_fermi_level_in_mid_gap_eV": -0.28, "growth_for_these_energies": {"favours_the_defect": "most", "chemical_potentials_from_elements_at_0_K_eV": {"O": -2.73}, "in_equilibrium_with": ["the phases into which the crystal would decompose, in its place", "elemental Ge", "solid GeO₂ from the Materials Project"]}, "opposite_growth": {"chemical_potentials_from_elements_at_0_K_eV": {"O": -1.1}, "in_equilibrium_with": ["the phases into which the crystal would decompose, in its place", "O₂ gas at 1000 K and 1 bar"], "adds_to_formation_energy_eV": 1.63}, "unpaired_electrons": {"+2": 0, "+1": 1, "0": 0}, "capture_of_a_carrier": {"charge_before": 1, "captures": "hole", "zero_phonon_line_eV": 2.7, "relaxation_energy_eV": 0.64, "mean_phonon_energy_meV": 80, "huang_rhys_factor": 8.0, "classical_barrier_to_nonradiative_capture_eV": 1.67, "emission_peak_if_radiative_eV": 2.06, "emission_width_at_300_K_eV": 0.56}}, "structure": {"cell": {"a": 6.384, "b": 6.42, "c": 2.894}, "sites": [["Ti", "2a", 0, 0, 0], ["Ge", "2c", 0.5, 0, 0.5], ["O", "4h", 0.2002, 0, 0.5], ["O", "4i", 0, 0.3098, 0]], "relaxed_in": "r²SCAN", "starting_structure": "a calculated one, made by putting other elements into a structure from the Materials Project or the Crystallography Open Database and relaxing it with the learned potential PET-OMat"}, "ground_state": {"method": "r²SCAN", "program": "our DFT code", "energy_above_hull_meV_per_atom": 15, "magnetic_order": "none"}, "notes_on_the_results": {"notes": ["Charges from +2 to 0 were calculated, in a supercell of 78 atoms whose images lie 9.5 Å apart. There, at one mean-value k-point, away from Γ, VASP relaxed seven defect structures with PBEsol, and then, with r²SCAN, the best at each charge that the defect held. A relaxation stops, often at its first step in the second functional, once it is predicted to gain under 4 meV more in the first or 8 meV in the second, and that gain is counted. One that runs out of steps may have up to 50 meV left. The size correction (after Kumagai and Oba) uses a static permittivity of 23 to 109 by axis. Of two sites it is on the one that is lowest at a charge of +2, by 0.11 eV in PBEsol. Its other charges were started only there, and on another site its levels may differ.", "Aligned by the mean electrostatic potential, HSE06's valence-band top lies 0.77 eV below r²SCAN's, and its conduction-band bottom 0.44 eV above r²SCAN's, whose gap is 1.68 eV with the supercell's settings. Unless it is said below, a deep level stays put while those edges move, so its depth changes by that edge's shift.", "At the level (+2/+1) the electron is localised on and around one Ti (one with 6 O neighbours). Its energy is taken from the orbital that it fills, in the distorted cell with that orbital empty, since r²SCAN would spread it out, and moves with the conduction-band bottom from r²SCAN to HSE06.", "At a charge of +2, its nearest Ge (at first 1.91 Å away) moves about 0.25 Å outwards, and its 2 nearest Ti (at first 1.93 Å away) move about 0.25 Å outwards. At a charge of 0, its nearest Ge (at first 1.91 Å away) moves about 0.7 Å inwards, and its 2 nearest Ti (at first 1.93 Å away) move about 0.15 Å outwards. At a charge of +1 the defect has the localised electron. 36% of its orbital is on one Ti, with 33% on another Ti nearby. The first Ti's 6 bonds to O, of 1.85 to 2.04 Å, lengthen by between 0.00 and 0.06 Å.", "These energies put the crystal 15 meV per atom above its competing phases of other formulas, which is within the functional's error, so it is taken as level with them, which narrows the chemical potentials' range or fixes them.", "At a charge of +1 the defect can capture a hole from the valence-band top, which frees 2.70 eV. The atoms then move, by 1.2 amu^½ Å in mass-weighted distance, and give 0.64 eV to phonons, so the emission peaks at 2.06 eV. Of that relaxation, 0.33 eV is the correction for the cell's size, mostly for the ions' polarisation beyond it. The motion and its forces are only those within the cell. By the forces that set off that motion, the phonons' mean energy is 80 meV, and so the Huang–Rhys factor is 8.0. That makes the band 0.53 eV wide at half its height in the cold, and 0.56 eV at 300 K. The two states' parabolas cross 1.7 eV up, which is the classical barrier to capture without light. Any error in HSE06's gap passes into these energies. Stiff modes rule the phonons' mean energy, so the Huang–Rhys factor is a lower bound. In our tests in GaN, this method's emission peaks were 0.15 to 0.9 eV too low.", "No run was made at a negative charge, since the search stops where PBEsol shows no level of the defect's own for more electrons, so such a state isn't ruled out.", "O₂ is taken as no richer than at 1000 K and 1 bar, and all else is at 0 K. With the Fermi level less than 1.59 eV above the valence-band top its energy is below zero, so it would form until it had pushed the Fermi level back.", "The charge +1 is stable by only 0.05 eV, which is within this method's error, so it may not be stable at all. In such a compound of Ti, HSE06's gap may be too wide as well as too narrow, and the levels' depths err with it. The edges' error also passes into the formation energies of charged states, and of those with a shallow or localised carrier."]}, "run_times": {"this_property": ["Our DFT code, r²SCAN single point (6 atoms, 144 k-points): 5 s on 4 vCPUs (Intel Xeon 6975P-C).", "Our DFT code, HSE06 single point with band energies (6 atoms, 200 k-points, bands at 1 k-point): 20 s on 16 vCPUs (Intel Xeon).", "Our DFT code, r²SCAN single point with band energies (6 atoms, 432 k-points, bands at 4 k-points): 5 s on 4 vCPUs (AMD EPYC 9R45).", "Our DFT code, r²SCAN DFPT Γ-point phonons, permittivity and Born charges with their ground state (6 atoms, 252 k-points, further k-points of its own for the field's response): 43 s on 4 vCPUs (Intel Xeon 6975P-C).", "Our DFT code, r²SCAN DFPT Γ-point phonons with their ground state (6 atoms, 1,000 k-points): 91 s on 4 vCPUs (Intel Xeon Platinum 8488C).", "pydefect, finite-size charge corrections, 9 runs: 2 to 4 s each on 4 vCPUs, summing to 24 s.", "Its runs, timed or not, include those on the perfect crystal, and any on an element, but not those behind its hull of competing phases."]}}